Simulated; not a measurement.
{"formula": "GaH4Br", "space_group": "P1", "property": "spin–orbit splittings at the band edges", "method": {"name": "r²SCAN with spin–orbit coupling", "program": "dft", "known_error": "In our tests on 11 semiconductors with no atom heavier than tellurium, r²SCAN's split-off energies were typically 5% under the measured ones (in Carrier and Wei, arXiv:cond-mat/0403409), while its gaps are usually too narrow, and its spin splittings have had only one test against measurement (Sakano et al., arXiv:1205.3005)."}, "notes": ["The bands, and so the gap, were made self-consistent with spin–orbit coupling, with no atom moved.", "Coordinates of k are in the reciprocal axes of the conventional cell.", "The remaining notes are on the crystal's structure and ground state.", "The gap in r²SCAN+rVV10 is typically 20 to 30% too narrow, by our tests."], "caution": "The crystal's structure or ground state is in some doubt; see the notes after the results.", "values": {"r²SCAN_gap_without_the_coupling_eV": 3.2, "r²SCAN_gap_with_the_coupling_eV": 3.04, "valence_top_at": "near k = (0.17, 0.17, 0)", "conduction_bottom_at": "near k = (0.32, 0.5, 0.02)", "valence_spin_splitting_meV": 220, "conduction_spin_splitting_meV": 70}, "structure": {"cell": {"a": 3.874, "b": 3.775, "c": 7.128, "alpha": 90.23, "beta": 91.95, "gamma": 89.9}, "sites": [["Ga", "1a", 0, 0, 0], ["H", "1a", -0.001, 0.0721, 0.5127], ["H", "1a", 0.1368, 0.9352, 0.5066], ["H", "1a", 0.5824, 0.5158, 0.3736], ["H", "1a", 0.5235, 0.4991, 0.2731], ["Br", "1a", 0.5867, 0.5023, 0.82]], "relaxed_in": "r²SCAN+rVV10", "starting_structure": "a calculated one from the Alexandria database"}, "ground_state": {"method": "r²SCAN+rVV10", "program": "dft", "energy_above_hull_meV_per_atom": 89, "magnetic_order": "none"}, "notes_on_the_results": {"notes": ["Without the coupling, neither edge is a threefold level that lies clear of the other bands, so no split-off energy is given.", "Spins at the valence edge: the band's two branches lie 219 meV apart, with their spins roughly along [1 −1 0]. The edge is a valley away from the k-points at which time reversal makes them meet, so it has no linear coefficient.", "Spins at the conduction edge: the band's two branches lie 70 meV apart, with their spins along [0 1 0]. The edge is a valley away from the k-points at which time reversal makes them meet, so it has no linear coefficient. Of such points the band comes nearest to the edge at Γ, 119 meV higher, near which its branches part by 2αk, with α of 0.11 eV Å roughly across [1 0 −3] and next to nothing along it.", "The remaining notes are on the crystal's structure and ground state.", "The crystal's relaxation moved far from the starting structure."]}, "run_times": {"this_property": ["r²SCAN single point, 2 runs (6 atoms): 7 s (90 k-points) and 12 s (360 k-points) on 4 vCPUs (Intel Xeon).", "r²SCAN single point with band energies, 3 runs (6 atoms, 90 k-points): from 7 s (bands at 111 k-points) to 13 s (bands at 60 k-points) on 4 vCPUs (Intel Xeon), summing to 31 s.", "r²SCAN+SOC single point with band energies (6 atoms, 90 k-points, with a search for the band edges over many further k-points): 11 s on 16 vCPUs (Intel Xeon).", "Together these used 6.3 vCPU-minutes."]}}